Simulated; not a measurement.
{"formula": "Na2Sb2(C2O4)F6", "space_group": "C2/c", "property": "orbital make-up of the electronic states", "method": {"name": "r²SCAN, with Löwdin's projections of the states", "program": "our DFT code", "known_error": "In our tests on 61 crystals, our DFT code and VASP agreed within 0.05 eV on a centre and 1 point on a share nine times in ten, but another choice of orbitals often changes a share by 10 to 60% of itself, and typically moves a centre by 0.1 eV, or by 0.3 for an early metal's d and 0.7 for a metal's p."}, "notes": ["Our DFT code projects the states on free atoms' orbitals, made orthogonal by Löwdin's method, and our own script averages over energy, so counts and shares are approximate.", "A shell's centre is the mean energy of the middle 80% of its filled states, over all its element's atoms, and its marks are the means around their 10% and 90% points. Its count includes its share of the bonds, so a formally empty shell has one too.", "Energies are from the valence-band top, and states are counted down to −12 eV, or −17 for Sb 5s. A shell may have gaps between its marks, so its centre is a mean and needn't be a level. Weight in a distant band can pull a mark far out, and the centre too.", "The shares of the highest filled and the lowest empty state are means over any states that are degenerate with them. Those within 0.3 eV can differ, since a flatter band nearby can outweigh that state.", "The rest of the states lies in shells that aren't named, such as most elements' outer s, or in no orbital, as between the atoms. Most metals' empty p shells aren't projected on, so their neighbours' counts and shares take in part of that weight.", "These states are calculated without spin–orbit coupling, which would split Sb 5p.", "The remaining notes are on the crystal's structure and ground state.", "The gap in r²SCAN is typically 20 to 30% too narrow, by our tests."], "caution": "Some of these results are doubtful; see the notes after them.", "values": {"filled_shells": {"Sb 5s": {"electrons_per_atom": 1.7, "centre_eV": -5.79, "lower_mark_eV": -9.1, "upper_mark_eV": -0.6}, "Sb 5p": {"electrons_per_atom": 1.2, "centre_eV": -4.29, "lower_mark_eV": -7.0, "upper_mark_eV": -0.9}, "C 2p": {"electrons_per_atom": 1.9, "centre_eV": -6.6, "lower_mark_eV": -10.9, "upper_mark_eV": -3.1}, "O 2p": {"electrons_per_atom": 4.7, "centre_eV": -3.6, "lower_mark_eV": -7.6, "upper_mark_eV": -0.9}, "F 2p": {"electrons_per_atom": 5.6, "centre_eV": -3.93, "lower_mark_eV": -6.0, "upper_mark_eV": -2.7}}, "shares_within_0.3_eV_of_the_valence_band_top_percent": {"O 2p": 57, "Sb 5s": 16, "F 2p": 10, "Sb 5p": 6, "C 2p": 4, "the rest": 7}, "shares_within_0.3_eV_of_the_conduction_band_bottom_percent": {"C 2p": 44, "O 2p": 42, "Sb 5p": 6, "F 2p": 2, "Sb 5s": 1, "the rest": 5}, "shares_of_the_highest_filled_state_percent": {"O 2p": 58, "Sb 5s": 16, "F 2p": 9, "C 2p": 6, "Sb 5p": 5, "the rest": 7}, "shares_of_the_lowest_empty_state_percent": {"C 2p": 49, "O 2p": 46, "Sb 5p": 1, "the rest": 4}}, "structure": {"cell": {"a": 17.191, "b": 6.349, "c": 8.217, "beta": 97.93}, "sites": [["Na", "8f", 0.2094, 0.1151, 0.3225], ["Sb", "8f", 0.1055, 0.3772, 0.8901], ["C", "8f", 0.0322, 0.0729, 0.4719], ["O", "8f", 0.0288, 0.2641, 0.5045], ["O", "8f", 0.0833, 0.0131, 0.897], ["F", "8f", 0.1335, 0.3079, 0.1223], ["F", "8f", 0.1925, 0.411, 0.4564], ["F", "8f", 0.1966, 0.2338, 0.8116]], "relaxed_in": "r²SCAN", "starting_structure": "a measured one from the Crystallography Open Database"}, "ground_state": {"method": "r²SCAN", "program": "our DFT code", "energy_above_hull_meV_per_atom": 29, "magnetic_order": "none"}, "notes_on_the_results": {"notes": ["What a shell has below the lowest energy that is counted, as in the 2s bands of N, O and F, is left out, so its count can be short. That limit may run through a band here, so the marks and centres of C 2p may depend on it."]}, "run_times": {"this_property": ["Our DFT code, r²SCAN single point with density of states (32 atoms, 75 k-points, 700-point k-mesh for the density of states): 85 s on 16 vCPUs (AMD EPYC)."]}}